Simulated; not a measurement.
{"material": "amorphous SiO₂/largely crystalline HfO₂ with an oxide layer of 75% Ba and 25% Eu", "family": "dipole layers between amorphous silica and largely crystalline hafnia", "design": {"dopant": "Eu", "codopant": "Ba", "share": 75}, "added_cations_1e14_per_cm2": {"Ba": 5.44, "Eu": 1.81}, "method": "Learned potentials made this structure. NEP89 quenched the two films, and PET-MAD relaxed them, and then, with every mass set to 25 u, melted the middle of the stack at 5000 K, held it at 3200 K for 4.5 ps, cooled it to 1400 K in 9 ps and then to 100 K, and relaxed it. r²SCAN in VASP at 420 eV (PAW, Γ point, dipole correction) then relaxed it for up to 12 steps, towards 0.12 eV/Å. Atoms tagged 0 stayed where the potentials put them, and those tagged 2 moved as one body. A threshold shift is the vacuum step of a blank, which is the same stack with a layer of HfO₂, less this stack's. The learned potential is poor for open 4f shells, so it melted Y in place of Eu, and only the DFT relaxation tells the two apart. There Eu is trivalent, with its 4f electrons held in the core, so their levels are left out of the gap. Our DFT code has no PAW file of Eu, Gd or Yb with 4f in the core, so VASP calculated these cells. The undoped ones are our DFT code's.", "check_against_measurements": "This method missed its check: for six elements, differences between mean shifts were 0.32 V off, where 0.25 was allowed and predicting no change gives 0.44. That supports a large change's direction, and not its size. The other quantities are unchecked. No measured shift was compared for Ba. No measured shift was compared for Eu.", "limits": "There is no silicon channel, gate metal or fixed charge, and the layer was put at the interface by hand. The potentials have no explicit long-range electrostatics. PET-MAD's energies favour large dipoles more than r²SCAN's do, so it probably exaggerates differences between layers. The slab's free faces can set its gap. The melt's height is fixed by an assumed volume for each oxide, which the added thickness mostly repeats.", "note": "This is one small glass. Its step scatters from glass to glass by 0.6 to 1.2 V, depending on the layer, so only the mean of many is a prediction. A state's shares are of its weight inside VASP's PAW spheres, and another division would give other shares.", "zero_of_the_shifts": "The blank only adds HfO₂ to HfO₂, which should shift nothing, yet its vacuum step lies 0.26 ± 0.05 V from that of the stack with no layer, for an unknown cause. So the zero of these shifts is unsure by about that much, and those from the blank were mostly more negative than the measured ones.", "threshold_shift_of_all_cells_V": {"mean": -1.198, "standard_error": 0.086, "cells": 127, "mean_from_the_stack_with_no_layer": -0.934}, "r2SCAN": {"vacuum_step_hafnia_less_silica_eV": 1.392, "slab_gap_eV": 3.27, "highest_filled_state_shares": {"Si": 0.0, "O": 0.92, "Hf": 0.08, "Ba": 0.0, "Eu": 0.0}, "lowest_empty_state_shares": {"Si": 0.11, "O": 0.31, "Hf": 0.05, "Ba": 0.13, "Eu": 0.4}, "threshold_shift_V": -1.788, "largest_force_left_eV_per_angstrom": 0.156, "dopants": {"Ba": {"effective_coordination_number": 5.66, "oxygen_bond_angstrom": 2.74, "share_of_its_oxygens_on_Si": 0.63, "share_of_its_oxygens_on_Hf": 0.48}, "Eu": {"effective_coordination_number": 5.44, "oxygen_bond_angstrom": 2.317, "share_of_its_oxygens_on_Si": 0.42, "share_of_its_oxygens_on_Hf": 0.67}}, "Si_O_Si_bridges": 42, "oxygens_on_one_Si": 12, "O_O_bonds": 0}, "structure_from_the_learned_potentials": {"cell_angstrom": [10.5, 10.5, 31.0], "elements": "Si O O Si Si Si Si O O Si Si O Si O O O O O O Si O O Si O O O O Si O Si O Si O O O O O O Si O O O Si O Si O Si Si O Si O Si Si O O Si O O O O O O O Si O Si O O O O O O O O O O Hf O O O O O O Hf Hf O Hf Hf Hf Hf O Hf O O Hf Hf Hf O O O O O O Hf Hf O O O O O O O Hf O O Hf O O O O O Hf O Hf O O O O O O O Hf O Hf O Hf Hf O O O Hf O Hf Hf Ba Ba O O Eu Ba Ba O O O Eu Ba O O O O Ba", "tags": "11100111110010101000110110011010100010101011100001110010100110110111010111121121121111111211121121112122112111212211122121112212122112112111221111111111111111111", "positions_angstrom": [[1.668, 1.1, 14.616], [4.937, 4.392, 10.966], [1.507, 7.856, 12.591], [3.596, 3.694, 6.866], [5.059, 10.08, 8.686], [7.741, 3.354, 15.349], [2.637, 6.674, 12.23], [10.286, 9.795, 12.445], [2.026, 2.336, 13.682], [1.352, 9.458, 12.592], [6.963, 6.134, 8.453], [6.933, 4.547, 8.744], [9.146, 9.812, 11.243], [4.485, 0.013, 5.476], [8.676, 3.319, 14.055], [4.47, 0.942, 7.99], [0.009, 1.172, 14.861], [0.477, 1.61, 8.133], [4.698, 9.013, 7.538], [1.615, 8.083, 7.325], [3.953, 7.624, 11.985], [10.319, 5.871, 9.572], [4.222, 6.594, 6.819], [0.301, 4.512, 11.779], [7.463, 3.699, 11.147], [10.227, 4.294, 7.475], [6.672, 10.283, 8.852], [4.924, 8.726, 12.64], [5.963, 4.563, 13.454], [5.058, 1.201, 6.473], [10.251, 0.478, 17.266], [3.952, 9.093, 6.074], [9.944, 10.445, 9.957], [4.401, 7.62, 5.538], [2.312, 8.982, 6.116], [0.42, 6.954, 7.252], [2.75, 5.644, 13.43], [8.428, 6.353, 7.751], [4.417, 3.179, 9.921], [5.656, 6.439, 7.561], [8.709, 8.247, 11.058], [4.059, 3.789, 8.414], [3.609, 0.396, 11.182], [3.555, 1.989, 10.751], [7.12, 3.204, 9.604], [4.502, 2.638, 6.022], [7.608, 0.792, 7.954], [0.862, 3.185, 7.95], [8.03, 2.126, 8.825], [7.243, 7.566, 11.104], [8.572, 2.329, 16.455], [0.942, 5.034, 10.422], [9.959, 5.845, 7.992], [2.048, 3.235, 6.85], [8.087, 0.349, 11.783], [10.395, 0.1, 8.387], [6.766, 7.183, 9.643], [1.39, 3.783, 9.377], [3.802, 5.15, 6.218], [4.252, 9.926, 10.052], [4.44, 10.33, 12.52], [8.996, 0.065, 7.524], [7.56, 4.906, 15.914], [6.31, 4.674, 11.911], [0.916, 9.347, 8.126], [10.123, 1.8, 16.361], [5.776, 2.344, 9.716], [6.317, 8.678, 11.808], [6.688, 1.162, 6.638], [2.212, 6.001, 10.796], [2.917, 7.122, 7.734], [7.072, 6.191, 11.976], [3.504, 10.297, 21.455], [0.942, 6.087, 18.979], [2.41, 3.936, 18.48], [6.722, 0.217, 25.524], [7.003, 5.541, 17.93], [8.868, 10.039, 20.948], [8.652, 5.994, 23.884], [6.222, 7.138, 16.817], [2.585, 1.064, 15.961], [9.916, 3.953, 23.143], [4.374, 2.218, 18.06], [6.886, 10.076, 20.599], [10.0, 7.283, 19.806], [3.935, 5.197, 20.574], [2.388, 1.837, 17.873], [5.169, 7.026, 20.901], [0.165, 2.326, 22.171], [5.25, 5.794, 24.394], [9.084, 7.513, 21.697], [5.571, 2.199, 22.448], [6.064, 1.314, 20.154], [3.562, 9.385, 24.352], [2.38, 9.26, 20.242], [10.333, 5.892, 22.652], [7.589, 7.572, 23.178], [0.826, 0.356, 21.12], [8.694, 7.407, 18.198], [2.602, 10.477, 18.606], [6.634, 4.795, 25.368], [8.972, 4.554, 18.506], [0.354, 7.494, 23.648], [5.482, 9.836, 24.334], [2.977, 5.98, 18.398], [6.409, 8.439, 21.712], [7.396, 2.66, 23.434], [6.079, 6.141, 22.566], [6.117, 8.725, 19.205], [0.273, 9.056, 18.969], [1.974, 2.457, 23.269], [2.508, 6.798, 16.705], [2.726, 0.528, 23.097], [6.048, 7.864, 24.504], [6.885, 5.955, 19.878], [7.29, 8.793, 17.553], [3.651, 7.615, 22.057], [6.368, 0.249, 22.717], [4.608, 4.08, 23.371], [3.925, 2.574, 21.196], [3.496, 6.525, 24.896], [2.944, 4.093, 22.239], [9.704, 5.324, 20.739], [10.014, 0.392, 19.414], [8.531, 9.251, 23.795], [9.875, 0.785, 23.239], [6.188, 10.202, 16.602], [8.887, 2.381, 25.474], [0.952, 8.044, 21.129], [1.823, 5.62, 22.862], [4.442, 1.271, 23.92], [8.008, 4.123, 20.314], [6.347, 2.521, 15.469], [8.164, 0.909, 24.355], [9.277, 2.536, 20.577], [10.191, 9.293, 22.508], [8.288, 4.036, 24.569], [6.751, 3.555, 18.657], [1.259, 3.689, 21.031], [6.286, 3.682, 21.178], [2.446, 7.652, 23.652], [1.441, 9.584, 23.4], [4.852, 3.563, 19.62], [0.393, 4.059, 19.25], [4.09, 3.729, 14.872], [0.202, 8.533, 16.436], [8.015, 0.01, 18.628], [2.091, 10.371, 11.456], [6.887, 6.851, 14.778], [9.916, 2.23, 11.981], [3.911, 9.02, 16.717], [1.829, 10.027, 14.055], [8.188, 8.41, 15.47], [3.509, 7.736, 19.348], [6.524, 1.527, 17.767], [0.578, 4.658, 14.34], [5.326, 8.399, 14.164], [4.892, 5.167, 18.071], [0.709, 2.03, 19.013], [0.703, 2.983, 16.6], [7.154, 0.179, 14.191]]}, "structure_after_r2SCAN": {"cell_angstrom": [10.5, 10.5, 31.0], "elements": "Si O O Si Si Si Si O O Si Si O Si O O O O O O Si O O Si O O O O Si O Si O Si O O O O O O Si O O O Si O Si O Si Si O Si O Si Si O O Si O O O O O O O Si O Si O O O O O O O O O O Hf O O O O O O Hf Hf O Hf Hf Hf Hf O Hf O O Hf Hf Hf O O O O O O Hf Hf O O O O O O O Hf O O Hf O O O O O Hf O Hf O O O O O O O Hf O Hf O Hf Hf O O O Hf O Hf Hf Ba Ba O O Eu Ba Ba O O O Eu Ba O O O O Ba", "tags": "11100111110010101000110110011010100010101011100001110010100110110111010111121121121111111211121121112122112111212211122121112212122112112111221111111111111111111", "positions_angstrom": [[1.596, 1.09, 14.551], [4.916, 4.393, 10.934], [1.471, 7.847, 12.51], [3.596, 3.694, 6.866], [5.059, 10.08, 8.686], [7.604, 3.303, 15.263], [2.618, 6.676, 12.169], [10.234, 9.773, 12.407], [1.986, 2.354, 13.666], [1.301, 9.445, 12.53], [6.963, 6.134, 8.453], [6.933, 4.547, 8.744], [9.107, 9.828, 11.21], [4.485, 0.013, 5.476], [8.61, 3.42, 14.025], [4.47, 0.942, 7.99], [-0.082, 1.16, 14.714], [0.477, 1.61, 8.133], [4.698, 9.013, 7.538], [1.615, 8.083, 7.325], [3.906, 7.644, 11.845], [10.306, 5.855, 9.57], [4.222, 6.594, 6.819], [0.302, 4.518, 11.794], [7.426, 3.691, 11.153], [10.227, 4.294, 7.475], [6.672, 10.283, 8.852], [4.844, 8.718, 12.585], [5.887, 4.608, 13.432], [5.058, 1.201, 6.473], [10.068, 0.331, 17.076], [3.952, 9.093, 6.074], [9.937, 10.437, 9.937], [4.401, 7.62, 5.538], [2.312, 8.982, 6.116], [0.42, 6.954, 7.252], [2.76, 5.678, 13.388], [8.428, 6.353, 7.751], [4.399, 3.172, 9.918], [5.656, 6.439, 7.561], [8.668, 8.264, 11.013], [4.059, 3.789, 8.414], [3.556, 0.393, 11.15], [3.526, 1.983, 10.714], [7.109, 3.198, 9.608], [4.502, 2.638, 6.022], [7.608, 0.792, 7.954], [0.862, 3.185, 7.95], [8.03, 2.126, 8.825], [7.213, 7.575, 11.089], [8.409, 2.213, 16.309], [0.931, 5.019, 10.429], [9.959, 5.845, 7.992], [2.048, 3.235, 6.85], [8.045, 0.378, 11.712], [10.395, 0.1, 8.387], [6.736, 7.194, 9.623], [1.39, 3.783, 9.377], [3.802, 5.15, 6.218], [4.224, 9.927, 10.025], [4.394, 10.332, 12.474], [8.996, 0.065, 7.524], [7.301, 4.8, 15.883], [6.266, 4.674, 11.898], [0.916, 9.347, 8.126], [9.966, 1.7, 16.233], [5.764, 2.34, 9.702], [6.285, 8.667, 11.817], [6.688, 1.162, 6.638], [2.206, 5.986, 10.74], [2.917, 7.122, 7.734], [7.047, 6.179, 11.923], [3.197, 10.114, 21.281], [0.627, 5.917, 18.807], [2.153, 3.776, 18.406], [6.376, 0.005, 25.335], [6.769, 5.491, 17.839], [8.596, 9.786, 20.739], [8.306, 5.781, 23.695], [6.0, 7.055, 16.678], [2.444, 1.004, 15.924], [9.57, 3.741, 22.954], [4.13, 2.106, 17.952], [6.606, 9.881, 20.447], [9.694, 7.101, 19.676], [3.592, 5.057, 20.42], [2.15, 1.692, 17.819], [4.82, 6.8, 20.793], [-0.179, 2.118, 21.998], [4.903, 5.581, 24.205], [8.753, 7.291, 21.54], [5.242, 1.993, 22.249], [5.847, 1.15, 20.05], [3.216, 9.173, 24.163], [2.066, 9.07, 20.095], [9.991, 5.675, 22.491], [7.242, 7.359, 22.989], [0.528, 0.184, 20.947], [8.352, 7.201, 18.1], [2.315, 10.308, 18.485], [6.288, 4.583, 25.179], [8.682, 4.411, 18.369], [0.008, 7.282, 23.459], [5.136, 9.624, 24.145], [2.659, 5.799, 18.267], [6.092, 8.23, 21.499], [7.05, 2.448, 23.245], [5.722, 5.944, 22.394], [5.835, 8.714, 18.943], [-0.003, 8.862, 18.791], [1.628, 2.244, 23.08], [2.203, 6.48, 16.501], [2.38, 0.316, 22.908], [5.701, 7.652, 24.315], [6.534, 5.803, 19.774], [7.107, 8.706, 17.379], [3.284, 7.449, 21.861], [6.021, 0.037, 22.528], [4.262, 3.868, 23.182], [3.613, 2.424, 20.986], [3.149, 6.313, 24.707], [2.583, 3.864, 22.086], [9.404, 5.141, 20.571], [9.77, 0.203, 19.242], [8.184, 9.039, 23.606], [9.528, 0.573, 23.05], [5.994, 10.078, 16.402], [8.54, 2.168, 25.284], [0.613, 7.866, 20.956], [1.476, 5.407, 22.672], [4.096, 1.059, 23.731], [7.7, 3.931, 20.17], [6.215, 2.442, 15.275], [7.818, 0.697, 24.166], [8.944, 2.348, 20.409], [9.845, 9.082, 22.359], [7.942, 3.824, 24.38], [6.459, 3.48, 18.531], [0.913, 3.489, 20.88], [5.968, 3.523, 21.029], [2.099, 7.44, 23.463], [1.094, 9.371, 23.211], [4.558, 3.479, 19.48], [0.094, 3.891, 19.105], [4.04, 3.801, 15.064], [0.056, 8.374, 16.324], [7.831, -0.135, 18.441], [2.042, 10.354, 11.386], [6.718, 6.726, 14.634], [9.865, 2.261, 12.092], [3.765, 8.838, 16.693], [1.787, 10.031, 13.972], [8.079, 8.31, 15.392], [3.18, 7.58, 19.147], [6.303, 1.408, 17.671], [0.618, 4.716, 14.44], [5.159, 8.352, 14.108], [4.587, 5.064, 17.885], [0.411, 1.869, 18.869], [0.518, 2.895, 16.532], [7.047, 0.106, 14.129]]}, "run_times": ["melt and quench of 2 cells with the learned potential PET-MAD, 64 runs (161 atoms): 1,944 to 5,264 s each on 4 vCPUs (AMD EPYC, Intel Xeon).", "r²SCAN relaxation in VASP, 128 runs (161 atoms): 1,142 to 6,429 s each on 16 vCPUs (AMD EPYC, Intel Xeon).", "HSE06 single point in VASP, 4 runs (161 atoms): 1,401 to 2,580 s each on 16 vCPUs (AMD EPYC)."]}